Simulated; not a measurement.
{"step": "Ni(CH2CHCH2)(Cp)* → Ni(cyclo[CCHCHCHCH])(CH2CHCH2)* + H*", "abbreviations": {"Cp": "cyclopentadienyl, C5H5"}, "face": "NiAl(100)", "about": "Part of a network of reactions for the thermal atomic layer deposition of NiAl on itself. The slab was cut from the crystal at rev-vdW-DF2's lattice (a = 2.881 Å), and is 8.6 Å thick, with its lowest 57% of atoms held and Al outermost. In rev-vdW-DF2 its surface energy is 26% above that of the lowest face that was tried, (110), at chemical potentials midway between those of the film's equilibria with its two neighbouring solids. In rev-vdW-DF2's tests of this slab with Cl, CO and an adatom, a finer k-mesh than the energies' moved an energy of adsorption by up to 0.02 eV (1.4%), a wider cell (where the site was the same) by 0.007 eV (0.4%), and more held layers by 0.03 eV (1.9%), where the percentages are of those energies' mean size.", "method": "Plane-wave PAW DFT in our DFT code. rev-vdW-DF2 made the structures and vibrations, from starts that learned potentials proposed, and r²SCAN+rVV10, optB88-vdW and RPBE are single points on those structures. optB88-vdW is close kin to rev-vdW-DF2, so their agreement shows little, and RPBE has no dispersion, so it binds large fragments too weakly. A star marks what is adsorbed. Each fragment is alone in its cell on a clean face, where a film that grows is crowded and rough. Energies are electronic, with no zero-point energy unless they say so. The slab is Al48Ni36, with its lowest 48 atoms held, in a cell of 1.00 nm² by 27.5 Å, with a dipole correction. Its k-mesh is 2×2 shifted for structures and 3×3 shifted for energies, which are extrapolated from a Gaussian smearing of 0.2 eV. Each energy had a search for lower electronic states. rev-vdW-DF2's also tested for a magnet, and the other methods have spin only where it found one. Wavenumbers are with the slab held still, so by the reduced mass the stretch of a bond to one of its atoms is too low, by up to about half where that atom is much the lighter. Reactants and products are each at their lowest found, and apart, from runs that aren't among those timed here. For a metal complex that any cycle doses, a whole silane, H2, O2, O3 and N2O, that is only among the forms in which it lands from the gas. Free molecules and solids were relaxed in rev-vdW-DF2 too, in cells and meshes of their own, and each method has one cutoff for them and the slab. Atoms count as bonded within 1.22 times the sum of their covalent radii plus 0.1 Å, and hollows of different stacking aren't told apart.", "search": "The learned potential PET-MAD began 18 scans and 40 guesses with the bonds half made, and refined the lowest, which it also tried at 24 other places. Another learned potential climbed from 32 copies of the lowest tops. DFT tried 4 of the lowest paths, and a lower one may exist. Moves between sites and conformers are taken to be faster than the step. One calculator jumped between all these structures, which is the likely cause of any warning on its trajectory's energy.", "known_errors": ["Against 15 barriers of small molecules on Ru, Rh, Ir and NiAl, derived from measurements (three are those of functionals that match molecular beams, one of them RPBE), the mean absolute error was 0.41 eV (46% of the mean size) in rev-vdW-DF2, 0.50 (55%) in r²SCAN+rVV10, 0.35 (39%) in optB88-vdW and 0.16 (18%) in RPBE. On average rev-vdW-DF2 put the 7 from the gas 0.56 eV (77%) too low, the 5 splittings on the surface 0.29 eV (31%) too low and the 3 recombinations 0.28 eV (22%) too high. In rev-vdW-DF2, 29 differences between them of over 0.2 eV (0.87 on average) were 58% off, and 86% had the right sign. So rev-vdW-DF2 missed our pass mark (0.2 eV and 25%, with differences under 50% off and 85% right in sign). RPBE met it. Trends between faces are barely tested. No measured case had a halogen, a precursor or a large ligand, or was on Mo or a silicide.", "In all 26 whole reactions that were checked against tabulated enthalpies (of metal halides, carbonyls and RuO₄), all four methods put the way from the gaseous precursor to the film too far uphill, by a mean 1.6 to 1.9 eV a molecule (47% to 57% of the mean size). Their spread doesn't show this error, and how it's shared among the steps is unknown.", "A random 162 steps were searched again on PET-MAD alone, about three times as hard and from another seed. In rev-vdW-DF2 its top was over 0.1 eV lower (about 14% of a typical barrier) in 24, and that much higher in 11. Only 10 of the lower ones were converged saddles that lead to the products, and those were at most 0.5 eV lower.", "As a test of the program alone, VASP made r²SCAN+rVV10 single points on the same structures for 1099 steps of smaller fragments without spin. Its barriers differed from our DFT code's by a mean 0.004 eV (0.6% of their mean size), and by at most 0.03."], "outcome": "The top is a saddle that was converged on DFT's forces, with a negative curvature along its mode. DFT relaxations from its two sides gave the structures before and after it. Those could stop at 0.05 eV/Å, so either may be a shelf and no true minimum.", "top_above_the_reactants_eV": {"rev-vdW-DF2": 1.26, "r²SCAN+rVV10": 1.44, "optB88-vdW": 1.18, "RPBE": 1.18, "range": "0.26 eV, 21% of their mean size (0.26 eV without RPBE)"}, "top_above_the_free_molecule_eV": {"rev-vdW-DF2": -2.43, "r²SCAN+rVV10": -2.44, "optB88-vdW": -2.61, "RPBE": -0.74, "range": "1.87 eV, 91% of their mean size (0.18 eV without RPBE)", "signs": "agree"}, "reaction_energy_eV": {"rev-vdW-DF2": -0.53, "r²SCAN+rVV10": -0.69, "optB88-vdW": -0.47, "RPBE": -0.6, "range": "0.22 eV, 38% of their mean size (0.22 eV without RPBE)", "signs": "agree"}, "rates": {"about": "By transition-state theory, at kT/h over the highest in free energy of the top and the two sides, with no tunnelling, diffusion or count of equivalent paths. Where two fragments meet, a constant is per site, and is to be multiplied by both coverages. The adsorbate's atoms vibrate harmonically on a rigid slab, with imaginary modes and those under 50 cm⁻¹ raised to that, which understates the entropy of what is loosely bound.", "°C": [200, 300, 400], "forward": {"rev-vdW-DF2_zero_point_change_to_the_top_eV": -0.15, "rev-vdW-DF2_prefactor_over_the_top_at_300_°C_per_s": "1.1e+13", "log10_rate_constant_per_s": {"rev-vdW-DF2": [1.2, 3.3, 4.8], "r²SCAN+rVV10": [-0.8, 1.7, 3.4], "optB88-vdW": [2.0, 4.0, 5.4], "RPBE": [2.0, 4.0, 5.4], "range": [2.8, 2.3, 2.0], "range_without_RPBE": [2.8, 2.3, 2.0]}}, "backward": {"rev-vdW-DF2_zero_point_change_to_the_top_eV": -0.11, "rev-vdW-DF2_prefactor_over_the_top_at_300_°C_per_s": "5.5e+12", "log10_rate_constant_per_s": {"rev-vdW-DF2": [-5.2, -2.1, 0.2], "r²SCAN+rVV10": [-8.8, -5.0, -2.3], "optB88-vdW": [-3.7, -0.8, 1.3], "RPBE": [-5.0, -1.9, 0.3], "range": [5.1, 4.2, 3.6], "range_without_RPBE": [5.1, 4.2, 3.6]}}, "from_the_gas": {"about": "Of an ideal gas that is trapped at every collision, and then either leaves or takes this step, on 15 sites a nm².", "collisions_per_site_and_s_at_10_Pa": [6300.0, 5700.0, 5300.0], "log10_chance_per_collision": {"rev-vdW-DF2": [0.0, 0.0, 0.0], "r²SCAN+rVV10": [0.0, 0.0, 0.0], "optB88-vdW": [0.0, 0.0, 0.0], "RPBE": [0.0, 0.0, 0.0], "range": [0.0, 0.0, 0.0], "range_without_RPBE": [0.0, 0.0, 0.0]}}}, "in_rev-vdW-DF2": {"apart": {"Ni(CH2CHCH2)(Cp)*": "Ni to 4 Al and 1 Ni; C to 1 Al (×6)", "Ni(cyclo[CCHCHCHCH])(CH2CHCH2)*": "Ni to 4 Al and 1 Ni; C to 1 Al (×5); C to 2 Al", "H*": "H to 1 Al"}, "along_the_path": {"before": {"eV_against_the_top_on_the_structures_mesh": -0.84, "parting_C16–H17_Å": 1.11, "bonded": "Ni to 2 Al; C to 1 Al (×4)"}, "top": {"eV_against_the_top_on_the_structures_mesh": 0.0, "parting_C16–H17_Å": 1.54, "bonded": "Ni to 2 Al; C to 1 Al (×4); H to 1 Al"}, "after": {"eV_against_the_top_on_the_structures_mesh": -1.07, "parting_C16–H17_Å": 3.29, "bonded": "Ni to 2 Al; C to 1 Al (×4); H to 1 Al"}}, "at_the_top": {"bonds_to_the_slab_Å": {"Ni1–Al(s)": [2.34, 2.39], "C2–Al(s)": [2.03], "C7–Al(s)": [2.03], "C14–Al(s)": [2.08], "C16–Al(s)": [2.0], "H17–Al(s)": [1.96]}, "own_bonds_Å": {"Ni1–C5": 1.98, "C2–C5": 1.51, "C5–C7": 1.51, "Ni1–C10": 2.16, "C10–C12": 1.39, "C12–C14": 1.46, "C14–C16": 1.51, "Ni1–C18": 2.21, "C10–C18": 1.45, "C16–C18": 1.44}, "bader_charge_e": -3.6, "bader_charges_e": {"Ni1": -0.51, "C2": -0.62, "C5": -0.13, "C7": -0.62, "C10": -0.12, "C12": -0.06, "C14": -0.53, "C16": -0.61, "C18": -0.14}, "work_function_eV": {"clean": 4.22, "with_it": 3.92}, "largest_move_of_a_slab_atom_Å": 0.16, "wavenumbers_cm-1": "1292i 68 93 126 140 148 166 182 202 224 271 283 336 359 442 453 476 552 565 604 662 707 752 768 774 802 805 829 873 911 914 966 971 989 1000 1022 1031 1064 1068 1127 1163 1191 1202 1288 1333 1361 1390 1418 2706 2833 2844 2912 2952 2962 3083 3095 3115", "structure_Å": "Ni1 0.00 0.00 1.93; C2 1.64 -2.45 2.08; H3 0.72 -2.93 2.46; H4 2.50 -2.94 2.59; C5 1.68 -0.96 2.37; H6 1.30 -0.71 3.39; C7 3.04 -0.38 2.10; H8 3.15 0.65 2.45; H9 3.82 -0.99 2.61; C10 -1.11 0.84 3.57; H11 -0.63 0.45 4.47; C12 -0.98 2.15 3.09; H13 -0.37 2.93 3.54; C14 -1.92 2.36 1.99; H15 -2.55 3.26 2.12; C16 -2.64 1.05 1.78; H17 -4.12 1.46 1.61; C18 -2.06 0.15 2.73; H19 -2.39 -0.88 2.88; Al(s) 1.01 1.05 0.03; Al(s) -0.51 -1.20 -0.02; Al(s) 1.86 -2.86 0.11; Al(s) 3.49 -0.45 0.12; Al(s) -1.35 2.74 0.03; Al(s) -2.96 0.36 -0.07; Al(s) -5.28 1.98 0.12"}}, "doubts": ["Some of these results are doubtful; see the notes after them."], "notes_on_the_results": {"doubts": ["Ni(cyclo[CCHCHCHCH])(CH2CHCH2)* has a ring that lies on the slab, and holds its Ni by only one carbon, so it's well on the way to splitting."]}, "run_times": ["a search for a fragment's poses with the learned potential PET-MAD (103 atoms): 1,336 s on 16 vCPUs (AMD EPYC).", "a search for a step's saddles with the learned potential PET-MAD (103 atoms): 815 s on 16 vCPUs (Intel Xeon).", "rev-vdW-DF2 search for a saddle and its ends in our DFT code, with the learned potential PET-MAD choosing the steps, 2 runs (103 atoms): 516 to 1,111 s each on 16 vCPUs (AMD EPYC, Intel Xeon).", "rev-vdW-DF2 relaxation of a slab in our DFT code (84 atoms): 53 s on 16 vCPUs (Intel Xeon).", "rev-vdW-DF2 single point on a slab in our DFT code, with a search for lower electronic states, 3 runs (84 to 103 atoms): 37 to 929 s each on 16 vCPUs (AMD EPYC, Intel Xeon).", "r²SCAN+rVV10 single point on a slab in our DFT code, with a search for lower electronic states, 2 runs (84 to 103 atoms): 130 to 188 s each on 16 vCPUs (AMD EPYC, Intel Xeon).", "optB88-vdW single point on a slab in our DFT code, with a search for lower electronic states, 2 runs (84 to 103 atoms): 52 to 73 s each on 16 vCPUs (AMD EPYC, Intel Xeon).", "RPBE single point on a slab in our DFT code, with a search for lower electronic states, 2 runs (84 to 103 atoms): 44 to 125 s each on 16 vCPUs (Intel Xeon).", "searches for saddles and their ends with a learned potential, and not DFT (103 atoms): 18 s on one shared H100.", "rev-vdW-DF2 force constants of an adsorbate by finite differences in our DFT code, 4 runs (103 atoms): 422 to 1,135 s each on 16 vCPUs (AMD EPYC, Intel Xeon)."]}